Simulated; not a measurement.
{"material": "amorphous Ge₁₆Te₆₃Se₂₁", "nominal_atomic_percent": {"Ge": 16.0, "Se": 21.0, "Te": 63.0}, "how_its_cells_were_made": "A learned potential (a NEP) cooled 6 melts of about 100 atoms (starting temperature 1200 K) at 0.7 K/ps, under 0.3 GPa, and another, PET-MAD, annealed them. VASP, in r²SCAN+rVV10 without spin, then relaxed each glass's atoms and volume at 0 K. The melts were cooled under a load, which was chosen to bring six trial glasses near their measured densities. So fast a quench leaves more disorder than a real glass has, and the composition may really crystallise or unmix.", "cell": "Number 4 of 6. One cell's values scatter about the glass's.", "atoms_in_the_cell": {"Ge": 16, "Se": 21, "Te": 63}, "structure": {"method": "A learned potential's quench, last relaxed in r²SCAN+rVV10 by our DFT code.", "cubic_cell_side_angstrom": 15.078, "positions_angstrom": {"Ge": [[13.22, 9.82, 5.62], [14.13, 15.05, 7.39], [8.61, 2.79, 2.29], [2.21, 9.16, 2.28], [13.09, 4.29, 14.6], [12.66, 6.38, 7.07], [10.28, 4.45, 11.64], [12.18, 12.68, 5.77], [5.0, 5.89, 4.73], [4.73, 6.81, 1.15], [9.97, 0.44, 6.85], [4.45, 9.02, 9.25], [10.37, 0.0, 3.89], [8.45, 4.84, 4.74], [11.89, 9.98, 12.66], [14.76, 3.21, 6.52]], "Se": [[10.41, 7.16, 6.89], [9.69, 9.11, 12.29], [7.34, 2.74, 4.32], [13.61, 2.15, 8.31], [0.24, 13.81, 9.07], [12.23, 13.64, 3.6], [10.98, 10.64, 5.91], [0.97, 4.97, 7.44], [7.18, 6.8, 4.27], [11.1, 1.81, 5.24], [4.23, 5.01, 2.65], [4.62, 8.96, 2.24], [9.65, 0.68, 1.73], [14.39, 11.88, 6.06], [2.25, 8.16, 8.77], [8.84, 14.0, 5.37], [13.99, 8.36, 7.28], [13.69, 5.51, 1.48], [11.26, 6.4, 10.66], [11.75, 13.99, 7.74], [13.25, 1.91, 14.91]], "Te": [[4.58, 0.54, 8.21], [1.94, 0.24, 1.43], [3.04, 1.88, 3.72], [0.52, 0.49, 10.94], [9.26, 4.92, 7.23], [0.58, 3.98, 2.17], [10.22, 4.73, 2.84], [0.67, 1.04, 5.31], [2.96, 11.59, 6.76], [13.39, 8.97, 3.16], [2.66, 6.59, 14.6], [6.38, 14.97, 2.94], [2.25, 3.61, 9.29], [10.16, 0.72, 12.85], [1.64, 9.18, 14.86], [11.82, 12.09, 14.38], [9.35, 10.21, 10.02], [10.9, 7.77, 0.51], [5.15, 3.81, 6.36], [10.79, 9.79, 2.42], [3.01, 14.81, 12.09], [5.18, 11.6, 4.76], [7.57, 9.52, 0.42], [7.57, 1.22, 11.98], [5.31, 7.92, 11.49], [11.57, 2.28, 11.04], [13.16, 8.26, 14.1], [6.15, 8.24, 7.34], [4.45, 1.74, 10.76], [8.66, 1.14, 9.02], [7.12, 6.79, 0.03], [13.3, 5.45, 9.43], [0.34, 10.67, 11.51], [1.2, 2.57, 13.57], [4.91, 1.77, 0.69], [10.54, 4.76, 14.22], [7.16, 10.64, 6.53], [13.27, 4.81, 5.08], [7.62, 7.03, 10.27], [4.65, 4.94, 8.83], [5.53, 14.44, 14.03], [12.95, 10.39, 10.35], [0.73, 13.46, 14.31], [9.82, 12.86, 10.97], [7.25, 3.28, 0.12], [4.21, 11.65, 9.19], [1.67, 11.63, 3.01], [14.6, 11.7, 1.19], [1.21, 7.43, 3.93], [14.85, 4.81, 12.73], [13.99, 1.8, 2.32], [7.67, 4.31, 11.3], [1.46, 8.19, 11.18], [3.82, 3.56, 13.61], [6.85, 14.15, 8.65], [4.32, 14.4, 4.78], [6.1, 11.97, 12.42], [5.09, 10.37, 14.6], [7.29, 12.41, 2.53], [13.4, 13.81, 12.79], [3.71, 13.14, 0.82], [8.79, 12.42, 13.45], [3.5, 7.88, 5.6]]}}, "density": {"method": "The volume that VASP's r²SCAN+rVV10 gave after the learned potential's quench.", "known_error": "It was about 4% under the measured density in 32 chalcogenide glasses and films.", "g_per_cm3": 5.26}, "thermal_conductivity": {"method": "Calculated by the harmonic theory of Allen and Feldman, in r²SCAN+rVV10 without spin, by our plane-wave PAW DFT code. That relaxed the cell's atoms again at its volume, to 0.003 eV/Å, and found its force constants by perturbation theory, at 300 eV and Γ. They were interpolated to 4×4×4 wavevectors, with the long-ranged forces of the Born charges. A mode's diffusivity sums its couplings to the others by the heat flux, and we gave that sum's delta function a Gaussian's standard deviation of 0.29 meV, which is four spacings of the lower half of the modes. The modes have Bose–Einstein statistics, and the structure is frozen at every temperature. Anharmonicity, the long free paths of sound waves, any electrons' heat and a film's interfaces are left out.", "known_error": "It usually reads low, and it failed its check on changes. For about 35 chalcogenide glasses and films at room temperature, it gave a median of about 0.75 of the measured value, and 0.6 to 1.15 for eight in ten. Most bulk selenides read about 0.7, as did Ge₂Sb₂Te₅, the best-measured film, while one laboratory's films and two Te-rich glasses mostly read high. It followed the changes among bulk Ge–Ga–Se glasses, but among like tellurides it did worse than assuming none. Other temperatures are unchecked, and many such glasses soften or crystallise below 600 K.", "cautions": ["Some of these results are doubtful; see the notes after them."], "at_300_k_w_per_m_k": 0.127, "along_x_y_and_z_at_300_k_w_per_m_k": [0.136, 0.131, 0.115], "by_temperature_w_per_m_k": {"100 K": 0.12, "150 K": 0.124, "200 K": 0.126, "250 K": 0.127, "300 K": 0.127, "400 K": 0.128, "500 K": 0.128, "600 K": 0.128}, "notes_on_the_results": {"cautions": ["In this cell, some interpolated modes away from Γ are imaginary, and are left out."]}}, "dielectric_response": {"method": "Perturbation theory in r²SCAN+rVV10 by our DFT code, on one shifted k-point, with the ions' part from the harmonic modes at Γ. One soft mode can dominate that part in a cell.", "known_error": "These weren't checked against measurements, and defect levels in a quenched cell's gap can inflate them. In 99 chalcogenide cells the electronic constant was a median 6% above that of a method in VASP, and the static one 9%. In this cell, the program warned that the k-points may be too few for this response.", "electronic_dielectric_constant": 14.9, "static_dielectric_constant": 35.5, "mean_born_charges_e": {"Ge": 2.36, "Se": -1.51, "Te": -0.1}}, "run_times": ["r²SCAN+rVV10 relaxation, perturbation theory with a field and Allen–Feldman sums in our DFT code (100 atoms): 3,107 s on 16 vCPUs (AMD EPYC)."]}